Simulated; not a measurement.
{"formula": "C36H44", "space_group": "P-1", "property": "refractive index and optical absorption", "method": {"name": "r²SCAN+rVV10 by independent particles, moved to HSE06's gap, without excitons, local fields, phonons or spin–orbit coupling", "program": "dft", "known_error": "In our tests on three crystals of molecules or rare-gas atoms the refractive index was 6 to 9% too high, partly because their relaxed cells are denser than the measured ones."}, "notes": ["Local fields, which are strong in a molecule or a molecular ion, would lower the index most along its bonds, and can halve the birefringence.", "The onsets rest on HSE06's gap, which is too narrow in such crystals, and leave out excitons, which lower a real edge and so take back much of that error, or reverse it. In our two tests, that gap lay 0.3 and 0.4 eV above the measured edge of absorption.", "Coordinates of k are in the reciprocal axes of the conventional cell.", "The remaining notes are on the crystal's structure and ground state.", "In a crystal of molecules, the gap in r²SCAN+rVV10 was typically 35 to 45% narrower than by G₀W₀ in our tests."], "structure": {"cell": {"a": 8.208, "b": 8.773, "c": 9.025, "alpha": 87.66, "beta": 79.12, "gamma": 86.61}, "sites": [["C", "2i", 0.0013, 0.2757, 0.0579], ["C", "2i", 0.0161, 0.1655, 0.8149], ["C", "2i", 0.0615, 0.9168, 0.2947], ["C", "2i", 0.0714, 0.8085, 0.0358], ["C", "2i", 0.0972, 0.6999, 0.4879], ["C", "2i", 0.1592, 0.3356, 0.0128], ["C", "2i", 0.1717, 0.2218, 0.7692], ["C", "2i", 0.182, 0.8108, 0.3677], ["C", "2i", 0.2225, 0.5853, 0.5406], ["C", "2i", 0.2297, 0.4233, 0.1132], ["C", "2i", 0.2393, 0.8735, 0.9835], ["C", "2i", 0.2483, 0.3063, 0.8635], ["C", "2i", 0.3272, 0.8327, 0.8255], ["C", "2i", 0.3844, 0.4727, 0.0603], ["C", "2i", 0.41, 0.3621, 0.8109], ["C", "2i", 0.4072, 0.1655, 0.3663], ["C", "2i", 0.4744, 0.4419, 0.9102], ["C", "2i", 0.5006, 0.8936, 0.7846], ["H", "2i", 0.0044, 0.6397, 0.4436], ["H", "2i", 0.0364, 0.0365, 0.6165], ["H", "2i", 0.0286, 0.7645, 0.5836], ["H", "2i", 0.0646, 0.7012, 0.8288], ["H", "2i", 0.1274, 1.0138, 0.2375], ["H", "2i", 0.1667, 0.5145, 0.637], ["H", "2i", 0.1588, 0.4464, 0.2251], ["H", "2i", 0.2256, 0.9983, 0.9915], ["H", "2i", 0.239, 0.2003, 0.6556], ["H", "2i", 0.2638, 0.8793, 0.418], ["H", "2i", 0.2531, 0.8763, 0.7421], ["H", "2i", 0.2629, 0.7455, 0.2793], ["H", "2i", 0.2779, 0.5086, 0.4499], ["H", "2i", 0.2793, 0.1304, 0.3934], ["H", "2i", 0.3211, 0.8359, 0.0624], ["H", "2i", 0.3235, 0.6432, 0.5741], ["H", "2i", 0.3379, 0.7082, 0.8169], ["H", "2i", 0.4026, 0.2904, 0.3645], ["H", "2i", 0.4292, 0.1418, 0.1268], ["H", "2i", 0.4731, 0.3397, 0.6964], ["H", "2i", 0.4699, 0.1249, 0.4585], ["H", "2i", 0.492, 0.0189, 0.7819]], "relaxed_in": "r²SCAN+rVV10", "starting_structure": "a measured one from the Crystallography Open Database"}, "values": {"refractive_index_at_long_wavelengths": 1.88, "electronic_permittivity": 3.6, "refractive_index_at_589_nm": 2.0, "refractive_index_at_589_nm_by_polarisation": {"at 36° from b": 1.6, "at 32° from c": 1.86, "at 33° from a": 2.54}, "birefringence_at_long_wavelengths": 0.655, "birefringence_at_589_nm": 0.944, "abbe_number": 7.0, "onset_of_direct_absorption_at_1_per_μm_eV": 3.09, "onset_above_band_gap_eV": 0.06, "onset_of_direct_absorption_at_10_per_μm_eV": 3.09, "direct_absorption_at_589_nm_per_μm": 0, "efficiency_of_an_ideal_solar_cell_0.5_μm_thick_by_direct_absorption_percent": 3.5}, "ground_state": {"method": "r²SCAN+rVV10", "program": "dft", "energy_above_hull_meV_per_atom": 100, "magnetic_order": "none"}, "notes_on_the_results": {"notes": ["Every transition is moved up by 0.57 eV, which makes the least direct gap 3.09 eV, as in HSE06. The band gap in HSE06 is 3.02 eV, and without phonons nothing is absorbed between the two.", "The transition across r²SCAN+rVV10's least direct gap, at the zone-boundary point k = (0.5, 0, 0.5), is allowed: its Kane energy 2|p|²/m is 3.12 eV, as a mean over polarisations.", "Some polarisation reaches 1 per μm at 3.09 eV, and each has done so by 4.08 eV. But they don't all reach it at once until 4.56 eV.", "Up to 10 eV, the mean ε₂, smoothed by 0.1 eV, has 5 peaks, of which the lowest in energy and the most prominent are 5.9 at 3.3 eV, 4.8 at 3.8 eV, 2.3 at 5.0 eV and 1.6 at 5.9 eV.", "The mean indices, the absorption, its onsets and the efficiency are from n and k averaged over the three principal polarisations, whose permittivities are the eigenvalues of the complex tensor. The electronic permittivity is the mean of those eigenvalues in the static limit, and so needn't be the mean index squared.", "Sunlight (AM1.5G) offers 1.7 mA/cm² above the band gap of 3.02 eV, of which a film 500 nm thick on a mirror, with no reflection at its front, absorbs 1.4 by direct transitions. With only the radiative loss of a perfect absorber with that gap, a film's efficiency would be 3.5%.", "At photon energies where a polarisation has a negative ε₁ and an ε₂ under 0.05, it reflects light and hardly absorbs it, so its k counts as zero in the absorption, the onsets and the efficiency."]}, "run_times": {"this_property": ["HSE06 single point with band energies (80 atoms, 18 k-points, bands at 7 k-points): 39 s on 32 vCPUs (Intel Xeon).", "r²SCAN+rVV10 single point with independent-particle optics (80 atoms, 36 k-points, 264 bands, k·p interpolation between the k-points): 38 s on 16 vCPUs (AMD EPYC).", "r²SCAN+rVV10 single point with independent-particle optics (80 atoms, 36 k-points, 1 k-point for the optics, 106 empty bands): 53 s on 16 vCPUs (Intel Xeon).", "Together these used 45 vCPU-minutes."]}}